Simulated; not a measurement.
{"formula": "RbBr", "space_group": "Fm-3m", "property": "the elastic constants, and the bulk, shear and Young's moduli", "method": {"name": "small strains, starting from the crystal as relaxed in revTPSS", "program": "VASP 6.6.1", "run_in": "revTPSS", "as_run": ["VASP strained the relaxed crystal, in revTPSS."], "in_general": "The cell is strained slightly along each independent direction, its atoms are relaxed, and the elastic constants are read from the stresses, in the ground state's own method and magnetic order. The moduli are Hill's means for a dense polycrystal at 0 K. They say how a perfect crystal gives at first, and nothing of when it yields or breaks. Our DFT code, VASP or ABINIT gives the forces and stresses, and our own scripts fit the constants to them. Outside our DFT code they also relax the atoms, and they correct VASP's stress for its cutoff."}, "notes": ["VASP strained the relaxed crystal, in revTPSS."], "structure": {"cell": {"a": 6.999}, "sites": [["Rb", "4a", 0, 0, 0], ["Br", "4b", 0.5, 0.5, 0.5]], "relaxed_in": "revTPSS", "starting_structure": "a measured one from the Crystallography Open Database"}, "values": {"bulk_modulus_in_GPa": 12, "shear_modulus_in_GPa": 6, "Young's_modulus_in_GPa": 16}, "notes_on_the_results": {"notes": ["Elastic constants in GPa (atoms relaxed under strains of about 1%): C₁₁ = 27.0, C₁₂ = 3.9, C₄₄ = 4.1.", "A polycrystal, by Hill's mean: bulk modulus 11.6 GPa, shear modulus 6.3 GPa, Young's modulus 15.9 GPa, Poisson's ratio 0.27."]}, "run_times": {"this_calculation": ["The learned potential PET-OMat, finite-difference Hessian to precondition DFT's relaxation, 2 runs (2 atoms): 1 s each on 4 vCPUs (AMD EPYC).", "VASP, revTPSS relaxation in a fixed cell for the elastic constants, 2 runs (2 atoms, 6×6×6 k-mesh, 1 step): 37 to 38 s each on 4 vCPUs (Intel Xeon).", "Together these used 5.1 vCPU-minutes."]}}